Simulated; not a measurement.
{"material": "amorphous Tm₀.₉Ba₀.₁O₁.₄₅ on 4H-SiC", "family": "amorphous insulators on GaN and silicon carbide", "design": {"channel": "4H-SiC", "host": "Tm", "guest": "Ba", "share": 0.1, "nitrogen": 0}, "what": "one periodic stack of partly crystallised Tm₀.₉Ba₀.₁O₁.₄₅ and 4H-SiC(0001), with two interfaces", "formula": "Ba4Tm34C120H24O67Si120", "method": "Quenched from the melt with the learned potential PET-MAD, and partly relaxed in r²SCAN (our DFT code) with the channel's inner planes held. The barriers use this stack's line-up, HSE06 edges for the channel, and dielectric-dependent PBE0 edges for the vibrating glass. The channel is two mirrored halves, whose backs are capped with hydrogen and face each other across a gap.", "check_against_measurements": {"summary": "Barriers for holes were compared with 18 photoemission values from three groups, mostly of simple oxides on GaN. A change of insulator within one group's values was 0.63 eV off, against 1.03 eV for predicting no change, but among the metal oxides alone it was hardly better than predicting no change. Barriers for electrons failed the same check (1.6 eV off, no better than no change), and oxynitrides, the interface's own dipole and the other properties are unchecked.", "properties": {"barrier for holes": {"bar": "missed, with an error in a change of 0.63 eV, where 0.5 was allowed and predicting no change gives 1.03", "least_change_taken_as_resolved": "0.65 eV"}}, "failed": {"barrier for electrons": "an error in a change of 1.63 eV, against a bar of 0.50 and 1.60 for predicting no change"}}, "known_limit": "Against 12 measured cases on GaN and SiC, ten of this method's conduction edges were within about 0.8 eV, as often high as low. MgO's was about 3 eV too low, and that of an oxide of Al and Ti 1.5 eV too high. So a change in the barrier for electrons between insulators was no better than predicting none. Where our DFT code holds a lanthanide's 4f shell in the core, it uses pslibrary's PAW files with an added f projector. That projector was set by agreement with VASP, so a repeat in VASP isn't wholly independent.", "caveats": ["The learned potential treated Tm as Lu. DFT has Tm with its 4f shell in the core, so the edges leave out any 4f levels.", "By our own rule, a cell is partly crystallised if its cations' strongest Bragg peak is over half a perfect crystal's. Glassy ones have 0.15 to 0.4 of it, and some lie between.", "The hybrid's gaps of these glasses can miss those of real films by about 2 eV either way. Silica's is 9.9 eV against a measured 8.9 (Afanas'ev and Stesmans, 2000), and MgO's barriers on GaN are 2.3 eV for holes and 0.1 for electrons, against a measured 1.2 and 2.8 (Supardan and colleagues, 2019)."], "quench_ps": 13.8, "partly_crystallised": true, "strongest_bragg_peak_of_the_cations": 0.534, "barriers_ev": {"electrons": 0.19, "holes": 2.247}, "r2scan_gap_at_one_k_point_ev": 1.371, "largest_force_left_ev_angstrom": 0.174, "structure_from_learned_potential": {"lattice_angstrom": [[9.228, 5.328, 0.0], [-9.228, 5.328, 0.0], [0.0, 0.0, 45.163]], "sites_fractional": [["Si", 0.997, 0.5013, 0.6083], ["Si", 0.1611, 0.8337, 0.6074], ["Si", 0.9923, 0.0024, 0.6065], ["Si", 0.1659, 0.3345, 0.6068], ["Si", 0.3319, 0.6675, 0.6078], ["Si", 0.3272, 0.1625, 0.6074], ["Si", 0.499, 0.5009, 0.6069], ["Si", 0.6662, 0.8343, 0.6056], ["Si", 0.5033, 0.0033, 0.6068], ["Si", 0.6633, 0.334, 0.6087], ["Si", 0.8314, 0.6683, 0.6083], ["Si", 0.8345, 0.1731, 0.6066], ["C", 0.1647, 0.6679, 0.5941], ["C", 0.3321, 0.9985, 0.5938], ["C", 0.1637, 0.1669, 0.5929], ["C", 0.3326, 0.502, 0.5932], ["C", 0.4978, 0.8335, 0.5931], ["C", 0.4958, 0.3316, 0.5939], ["C", 0.6657, 0.6668, 0.593], ["C", 0.8291, 0.003, 0.592], ["C", 0.6661, 0.1701, 0.593], ["C", 0.8308, 0.5005, 0.594], ["C", 0.9971, 0.8354, 0.5932], ["C", 0.0014, 0.3377, 0.5931], ["Si", 0.1662, 0.6667, 0.5516], ["Si", 0.3331, 0.9996, 0.5514], ["Si", 0.1662, 0.1668, 0.5511], ["Si", 0.3332, 0.5005, 0.5512], ["Si", 0.4994, 0.8332, 0.5511], ["Si", 0.4993, 0.3329, 0.5516], ["Si", 0.6667, 0.6665, 0.5511], ["Si", 0.8326, 0.0006, 0.5508], ["Si", 0.6665, 0.1674, 0.5512], ["Si", 0.8328, 0.4999, 0.5518], ["Si", 0.9994, 0.8334, 0.5514], ["Si", 0.0002, 0.3343, 0.5512], ["C", 0.1667, 0.5, 0.5372], ["C", 0.3333, 0.8333, 0.5372], ["C", 0.1667, 1.0, 0.5372], ["C", 0.3333, 0.3333, 0.5372], ["C", 0.5, 0.6667, 0.5372], ["C", 0.5, 0.1667, 0.5372], ["C", 0.6667, 0.5, 0.5372], ["C", 0.8333, 0.8333, 0.5372], ["C", 0.6667, 1.0, 0.5372], ["C", 0.8333, 0.3333, 0.5372], ["C", 0.0, 0.6667, 0.5372], ["C", 0.0, 0.1667, 0.5372], ["Si", 0.1667, 0.5, 0.4953], ["Si", 0.3333, 0.8333, 0.4953], ["Si", 0.1667, 1.0, 0.4953], ["Si", 0.3333, 0.3333, 0.4953], ["Si", 0.5, 0.6667, 0.4953], ["Si", 0.5, 0.1667, 0.4953], ["Si", 0.6667, 0.5, 0.4953], ["Si", 0.8333, 0.8333, 0.4953], ["Si", 0.6667, 1.0, 0.4953], ["Si", 0.8333, 0.3333, 0.4953], ["Si", 0.0, 0.6667, 0.4953], ["Si", 0.0, 0.1667, 0.4953], ["C", 0.1667, 0.6667, 0.4813], ["C", 0.3333, 0.0, 0.4813], ["C", 0.1667, 0.1667, 0.4813], ["C", 0.3333, 0.5, 0.4813], ["C", 0.5, 0.8333, 0.4813], ["C", 0.5, 0.3333, 0.4813], ["C", 0.6667, 0.6667, 0.4813], ["C", 0.8333, 0.0, 0.4813], ["C", 0.6667, 0.1667, 0.4813], ["C", 0.8333, 0.5, 0.4813], ["C", 0.0, 0.8333, 0.4813], ["C", 0.0, 0.3333, 0.4813], ["Si", 0.1667, 0.6667, 0.4395], ["Si", 0.3333, 0.0, 0.4395], ["Si", 0.1667, 0.1667, 0.4395], ["Si", 0.3333, 0.5, 0.4395], ["Si", 0.5, 0.8333, 0.4395], ["Si", 0.5, 0.3333, 0.4395], ["Si", 0.6667, 0.6667, 0.4395], ["Si", 0.8333, 0.0, 0.4395], ["Si", 0.6667, 0.1667, 0.4395], ["Si", 0.8333, 0.5, 0.4395], ["Si", 0.0, 0.8333, 0.4395], ["Si", 0.0, 0.3333, 0.4395], ["C", 1.0, 0.5, 0.4257], ["C", 0.1667, 0.8333, 0.4257], ["C", 0.0, 0.0, 0.4257], ["C", 0.1667, 0.3333, 0.4257], ["C", 0.3333, 0.6667, 0.4257], ["C", 0.3333, 0.1667, 0.4257], ["C", 0.5, 0.5, 0.4257], ["C", 0.6667, 0.8333, 0.4257], ["C", 0.5, 1.0, 0.4257], ["C", 0.6667, 0.3333, 0.4257], ["C", 0.8333, 0.6667, 0.4257], ["C", 0.8333, 0.1667, 0.4257], ["Si", 1.0, 0.5, 0.3838], ["Si", 0.1667, 0.8333, 0.3838], ["Si", 0.0, 0.0, 0.3838], ["Si", 0.1667, 0.3333, 0.3838], ["Si", 0.3333, 0.6667, 0.3838], ["Si", 0.3333, 0.1667, 0.3838], ["Si", 0.5, 0.5, 0.3838], ["Si", 0.6667, 0.8333, 0.3838], ["Si", 0.5, 1.0, 0.3838], ["Si", 0.6667, 0.3333, 0.3838], ["Si", 0.8333, 0.6667, 0.3838], ["Si", 0.8333, 0.1667, 0.3838], ["C", 0.1667, 0.6667, 0.3698], ["C", 0.3333, 0.0, 0.3698], ["C", 0.1667, 0.1667, 0.3698], ["C", 0.3333, 0.5, 0.3698], ["C", 0.5, 0.8333, 0.3698], ["C", 0.5, 0.3333, 0.3698], ["C", 0.6667, 0.6667, 0.3698], ["C", 0.8333, 0.0, 0.3698], ["C", 0.6667, 0.1667, 0.3698], ["C", 0.8333, 0.5, 0.3698], ["C", 0.0, 0.8333, 0.3698], ["C", 0.0, 0.3333, 0.3698], ["H", 0.1667, 0.6667, 0.3461], ["H", 0.3333, 0.0, 0.3461], ["H", 0.1667, 0.1667, 0.3461], ["H", 0.3333, 0.5, 0.3461], ["H", 0.5, 0.8333, 0.3461], ["H", 0.5, 0.3333, 0.3461], ["H", 0.6667, 0.6667, 0.3461], ["H", 0.8333, 0.0, 0.3461], ["H", 0.6667, 0.1667, 0.3461], ["H", 0.8333, 0.5, 0.3461], ["H", 0.0, 0.8333, 0.3461], ["H", 0.0, 0.3333, 0.3461], ["Si", 0.9984, 0.499, 0.9991], ["Si", 0.1772, 0.8347, 0.0005], ["Si", 0.0071, 0.9981, 0.9991], ["Si", 0.1657, 0.3308, 0.999], ["Si", 0.3306, 0.6617, 0.9977], ["Si", 0.3363, 0.174, 0.9986], ["Si", 0.5057, 0.5041, 0.998], ["Si", 0.6697, 0.8336, 0.9991], ["Si", 0.5019, 0.0007, 0.0096], ["Si", 0.6663, 0.3366, 0.9997], ["Si", 0.8401, 0.6693, 0.9997], ["Si", 0.8324, 0.1665, 0.9989], ["C", 0.1688, 0.6647, 0.0137], ["C", 0.3375, 0.0065, 0.0146], ["C", 0.1683, 0.1665, 0.0135], ["C", 0.3354, 0.4996, 0.0126], ["C", 0.4993, 0.8307, 0.0129], ["C", 0.501, 0.3367, 0.0136], ["C", 0.6708, 0.6692, 0.0135], ["C", 0.8371, 0.0002, 0.0127], ["C", 0.6686, 0.1693, 0.0143], ["C", 0.8337, 0.5, 0.014], ["C", 0.0075, 0.8342, 0.0138], ["C", 0.9991, 0.332, 0.0133], ["Si", 0.1665, 0.6654, 0.0554], ["Si", 0.3331, 0.0016, 0.0568], ["Si", 0.1669, 0.167, 0.0554], ["Si", 0.3334, 0.4996, 0.0549], ["Si", 0.4994, 0.8313, 0.0563], ["Si", 0.4999, 0.3347, 0.0554], ["Si", 0.6676, 0.6669, 0.0553], ["Si", 0.8349, 0.0001, 0.0551], ["Si", 0.668, 0.1684, 0.0567], ["Si", 0.8334, 0.5004, 0.0556], ["Si", 0.0009, 0.8332, 0.0555], ["Si", 0.0001, 0.3331, 0.0552], ["C", 0.1667, 0.5, 0.0696], ["C", 0.3333, 0.8333, 0.0696], ["C", 0.1667, 1.0, 0.0696], ["C", 0.3333, 0.3333, 0.0696], ["C", 0.5, 0.6667, 0.0696], ["C", 0.5, 0.1667, 0.0696], ["C", 0.6667, 0.5, 0.0696], ["C", 0.8333, 0.8333, 0.0696], ["C", 0.6667, 1.0, 0.0696], ["C", 0.8333, 0.3333, 0.0696], ["C", 0.0, 0.6667, 0.0696], ["C", 0.0, 0.1667, 0.0696], ["Si", 0.1667, 0.5, 0.1115], ["Si", 0.3333, 0.8333, 0.1115], ["Si", 0.1667, 1.0, 0.1115], ["Si", 0.3333, 0.3333, 0.1115], ["Si", 0.5, 0.6667, 0.1115], ["Si", 0.5, 0.1667, 0.1115], ["Si", 0.6667, 0.5, 0.1115], ["Si", 0.8333, 0.8333, 0.1115], ["Si", 0.6667, 1.0, 0.1115], ["Si", 0.8333, 0.3333, 0.1115], ["Si", 0.0, 0.6667, 0.1115], ["Si", 0.0, 0.1667, 0.1115], ["C", 0.1667, 0.6667, 0.1255], ["C", 0.3333, 0.0, 0.1255], ["C", 0.1667, 0.1667, 0.1255], ["C", 0.3333, 0.5, 0.1255], ["C", 0.5, 0.8333, 0.1255], ["C", 0.5, 0.3333, 0.1255], ["C", 0.6667, 0.6667, 0.1255], ["C", 0.8333, 0.0, 0.1255], ["C", 0.6667, 0.1667, 0.1255], ["C", 0.8333, 0.5, 0.1255], ["C", 0.0, 0.8333, 0.1255], ["C", 0.0, 0.3333, 0.1255], ["Si", 0.1667, 0.6667, 0.1673], ["Si", 0.3333, 0.0, 0.1673], ["Si", 0.1667, 0.1667, 0.1673], ["Si", 0.3333, 0.5, 0.1673], ["Si", 0.5, 0.8333, 0.1673], ["Si", 0.5, 0.3333, 0.1673], ["Si", 0.6667, 0.6667, 0.1673], ["Si", 0.8333, 0.0, 0.1673], ["Si", 0.6667, 0.1667, 0.1673], ["Si", 0.8333, 0.5, 0.1673], ["Si", 0.0, 0.8333, 0.1673], ["Si", 0.0, 0.3333, 0.1673], ["C", 1.0, 0.5, 0.1811], ["C", 0.1667, 0.8333, 0.1811], ["C", 0.0, 0.0, 0.1811], ["C", 0.1667, 0.3333, 0.1811], ["C", 0.3333, 0.6667, 0.1811], ["C", 0.3333, 0.1667, 0.1811], ["C", 0.5, 0.5, 0.1811], ["C", 0.6667, 0.8333, 0.1811], ["C", 0.5, 1.0, 0.1811], ["C", 0.6667, 0.3333, 0.1811], ["C", 0.8333, 0.6667, 0.1811], ["C", 0.8333, 0.1667, 0.1811], ["Si", 1.0, 0.5, 0.223], ["Si", 0.1667, 0.8333, 0.223], ["Si", 0.0, 0.0, 0.223], ["Si", 0.1667, 0.3333, 0.223], ["Si", 0.3333, 0.6667, 0.223], ["Si", 0.3333, 0.1667, 0.223], ["Si", 0.5, 0.5, 0.223], ["Si", 0.6667, 0.8333, 0.223], ["Si", 0.5, 1.0, 0.223], ["Si", 0.6667, 0.3333, 0.223], ["Si", 0.8333, 0.6667, 0.223], ["Si", 0.8333, 0.1667, 0.223], ["C", 0.1667, 0.6667, 0.237], ["C", 0.3333, 0.0, 0.237], ["C", 0.1667, 0.1667, 0.237], ["C", 0.3333, 0.5, 0.237], ["C", 0.5, 0.8333, 0.237], ["C", 0.5, 0.3333, 0.237], ["C", 0.6667, 0.6667, 0.237], ["C", 0.8333, 0.0, 0.237], ["C", 0.6667, 0.1667, 0.237], ["C", 0.8333, 0.5, 0.237], ["C", 0.0, 0.8333, 0.237], ["C", 0.0, 0.3333, 0.237], ["H", 0.1667, 0.6667, 0.2607], ["H", 0.3333, 0.0, 0.2607], ["H", 0.1667, 0.1667, 0.2607], ["H", 0.3333, 0.5, 0.2607], ["H", 0.5, 0.8333, 0.2607], ["H", 0.5, 0.3333, 0.2607], ["H", 0.6667, 0.6667, 0.2607], ["H", 0.8333, 0.0, 0.2607], ["H", 0.6667, 0.1667, 0.2607], ["H", 0.8333, 0.5, 0.2607], ["H", 0.0, 0.8333, 0.2607], ["H", 0.0, 0.3333, 0.2607], ["O", 0.7135, 0.1323, 0.7083], ["O", 0.1265, 0.6625, 0.9091], ["O", 0.2986, 0.8286, 0.7617], ["Tm", 0.6976, 0.014, 0.6679], ["O", 0.1893, 0.9983, 0.9061], ["O", 0.8345, 0.6725, 0.6441], ["O", 0.3334, 0.5644, 0.7659], ["O", 0.217, 0.8532, 0.9658], ["O", 0.4961, 0.5021, 0.6433], ["O", 0.0697, 0.2472, 0.8136], ["Tm", 0.9148, 0.5239, 0.8863], ["Tm", 0.323, 0.1509, 0.73], ["O", 0.0082, 0.6019, 0.7679], ["O", 0.7921, 0.4534, 0.7073], ["Tm", 0.134, 0.8165, 0.7936], ["O", 0.915, 0.79, 0.7928], ["Ba", 0.4515, 0.7741, 0.8032], ["Tm", 0.3349, 0.3228, 0.6703], ["O", 0.5162, 0.0046, 0.6437], ["O", 0.1993, 0.0417, 0.8051], ["O", 0.8525, 0.2915, 0.7685], ["O", 0.015, 0.1764, 0.9103], ["Tm", 0.2751, 0.0343, 0.8621], ["O", 0.6294, 0.6989, 0.8393], ["Tm", 0.1403, 0.472, 0.6751], ["Tm", 0.2774, 0.4, 0.7995], ["O", 0.3399, 0.3056, 0.7633], ["O", 0.9203, 0.9885, 0.8501], ["O", 0.8112, 0.5462, 0.8481], ["Tm", 0.6956, 0.5064, 0.9344], ["O", 0.9997, 0.5001, 0.9635], ["O", 0.5129, 0.1602, 0.7581], ["Tm", 0.7073, 0.5883, 0.8106], ["O", 0.7698, 0.2177, 0.8396], ["O", 0.3364, 0.1772, 0.9626], ["Tm", 0.5057, 0.9699, 0.7351], ["O", 0.5036, 0.847, 0.6953], ["O", 0.6344, 0.9723, 0.7719], ["Tm", 0.4758, 0.5116, 0.7359], ["O", 0.308, 0.4547, 0.9107], ["Ba", 0.6363, 0.9674, 0.8658], ["O", 0.6807, 0.3712, 0.7998], ["Tm", 0.3317, 0.8508, 0.6717], ["O", 0.7164, 0.3628, 0.9008], ["Tm", 0.0652, 0.8115, 0.933], ["Tm", 0.788, 0.7637, 0.8748], ["Tm", 0.9029, 0.1889, 0.7358], ["O", 0.4624, 0.4052, 0.8234], ["O", 0.2872, 0.5401, 0.8349], ["Tm", 0.6192, 0.2651, 0.6878], ["O", 0.4779, 0.0979, 0.8813], ["O", 0.725, 0.8728, 0.9058], ["Ba", 0.4918, 0.086, 0.9364], ["O", 0.5247, 0.5176, 0.9618], ["O", 0.8378, 0.1841, 0.6425], ["Tm", 0.4268, 0.5013, 0.8667], ["O", 0.976, 0.8109, 0.7054], ["O", 0.1538, 0.835, 0.6445], ["O", 0.4796, 0.3373, 0.7073], ["O", 0.0583, 0.3898, 0.7188], ["Tm", 0.1466, 0.4861, 0.9344], ["Tm", 0.4304, 0.2232, 0.7959], ["Tm", 0.2243, 0.2211, 0.925], ["O", 0.8815, 0.6842, 0.9058], ["Tm", 0.1759, 0.6049, 0.7405], ["O", 0.9285, 0.0183, 0.7554], ["O", 0.6466, 0.7037, 0.714], ["O", 0.4348, 0.7229, 0.886], ["O", 0.6556, 0.3305, 0.6447], ["Tm", 0.2333, 0.6558, 0.8691], ["O", 0.1733, 0.3398, 0.6433], ["Ba", 0.9831, 0.4436, 0.8162], ["Tm", 0.6699, 0.1576, 0.7949], ["O", 0.3447, 0.5049, 0.6967], ["O", 0.3927, 0.0366, 0.7014], ["Tm", 0.9855, 0.018, 0.8027], ["O", 0.6651, 0.8346, 0.6421], ["Tm", 0.0518, 0.2197, 0.8641], ["O", 0.1598, 0.6686, 0.6963], ["O", 0.8053, 0.1534, 0.9635], ["Tm", 0.8366, 0.7957, 0.7407], ["Tm", 0.7889, 0.4478, 0.7542], ["O", 0.0009, 0.5071, 0.6449], ["O", 0.6568, 0.3307, 0.9642], ["Tm", 0.935, 0.6226, 0.6778], ["Tm", 0.5108, 0.6754, 0.9286], ["O", 0.0135, 0.9897, 0.9625], ["O", 0.8529, 0.674, 0.9638], ["O", 0.4806, 0.1, 0.8246], ["O", 0.2013, 0.7914, 0.8377], ["O", 0.3325, 0.6519, 0.9612], ["O", 0.3085, 0.1456, 0.6437], ["O", 0.1784, 0.1552, 0.6996], ["O", 0.0482, 0.4311, 0.8733], ["Tm", 0.5309, 0.6751, 0.674], ["Tm", 0.6296, 0.2888, 0.8559], ["O", 0.1599, 0.324, 0.963], ["O", 0.9751, 0.0062, 0.6421], ["O", 0.6601, 0.8344, 0.9632], ["O", 0.3327, 0.6691, 0.6449], ["Tm", 0.8561, 0.0181, 0.9391], ["Tm", 0.0952, 0.9743, 0.672], ["O", 0.2646, 0.2402, 0.8702], ["O", 0.5979, 0.5725, 0.899], ["O", 0.6782, 0.5745, 0.762]]}, "structure_after_r2scan": {"lattice_angstrom": [[9.228, 5.328, 0.0], [-9.228, 5.328, 0.0], [0.0, 0.0, 45.163]], "sites_fractional": [["Si", 0.998, 0.4994, 0.6075], ["Si", 0.1639, 0.8317, 0.6072], ["Si", 0.9902, 0.0014, 0.6068], ["Si", 0.1669, 0.3316, 0.6063], ["Si", 0.3326, 0.6642, 0.6074], ["Si", 0.3264, 0.1585, 0.6069], ["Si", 0.4987, 0.4974, 0.6067], ["Si", 0.6644, 0.8287, 0.605], ["Si", 0.5061, 0.0025, 0.607], ["Si", 0.663, 0.3329, 0.6082], ["Si", 0.8331, 0.6672, 0.6084], ["Si", 0.8342, 0.174, 0.6063], ["C", 0.1656, 0.666, 0.5938], ["C", 0.3341, 0.9965, 0.5937], ["C", 0.1626, 0.1636, 0.5928], ["C", 0.3331, 0.4996, 0.5929], ["C", 0.4979, 0.8316, 0.5931], ["C", 0.4949, 0.3288, 0.5936], ["C", 0.6663, 0.6634, 0.5928], ["C", 0.8274, 0.0012, 0.5923], ["C", 0.6663, 0.1696, 0.5927], ["C", 0.8315, 0.4995, 0.594], ["C", 0.9987, 0.8355, 0.5938], ["C", 0.0024, 0.336, 0.5928], ["Si", 0.1665, 0.6664, 0.5515], ["Si", 0.3337, 0.9993, 0.5514], ["Si", 0.1659, 0.166, 0.5511], ["Si", 0.3333, 0.5001, 0.5512], ["Si", 0.4992, 0.8329, 0.5511], ["Si", 0.499, 0.3323, 0.5515], ["Si", 0.6668, 0.6656, 0.5511], ["Si", 0.8323, 0.0004, 0.5508], ["Si", 0.6664, 0.1673, 0.5511], ["Si", 0.8328, 0.4998, 0.5518], ["Si", 0.9997, 0.8337, 0.5516], ["Si", 0.0005, 0.334, 0.5511], ["C", 0.1667, 0.5, 0.5372], ["C", 0.3333, 0.8333, 0.5372], ["C", 0.1667, 1.0, 0.5372], ["C", 0.3333, 0.3333, 0.5372], ["C", 0.5, 0.6667, 0.5372], ["C", 0.5, 0.1667, 0.5372], ["C", 0.6667, 0.5, 0.5372], ["C", 0.8333, 0.8333, 0.5372], ["C", 0.6667, 1.0, 0.5372], ["C", 0.8333, 0.3333, 0.5372], ["C", 0.0, 0.6667, 0.5372], ["C", 0.0, 0.1667, 0.5372], ["Si", 0.1667, 0.5, 0.4953], ["Si", 0.3333, 0.8333, 0.4953], ["Si", 0.1667, 1.0, 0.4953], ["Si", 0.3333, 0.3333, 0.4953], ["Si", 0.5, 0.6667, 0.4953], ["Si", 0.5, 0.1667, 0.4953], ["Si", 0.6667, 0.5, 0.4953], ["Si", 0.8333, 0.8333, 0.4953], ["Si", 0.6667, 1.0, 0.4953], ["Si", 0.8333, 0.3333, 0.4953], ["Si", 0.0, 0.6667, 0.4953], ["Si", 0.0, 0.1667, 0.4953], ["C", 0.1667, 0.6667, 0.4813], ["C", 0.3333, 0.0, 0.4813], ["C", 0.1667, 0.1667, 0.4813], ["C", 0.3333, 0.5, 0.4813], ["C", 0.5, 0.8333, 0.4813], ["C", 0.5, 0.3333, 0.4813], ["C", 0.6667, 0.6667, 0.4813], ["C", 0.8333, 0.0, 0.4813], ["C", 0.6667, 0.1667, 0.4813], ["C", 0.8333, 0.5, 0.4813], ["C", 0.0, 0.8333, 0.4813], ["C", 0.0, 0.3333, 0.4813], ["Si", 0.1667, 0.6667, 0.4395], ["Si", 0.3333, 0.0, 0.4395], ["Si", 0.1667, 0.1667, 0.4395], ["Si", 0.3333, 0.5, 0.4395], ["Si", 0.5, 0.8333, 0.4395], ["Si", 0.5, 0.3333, 0.4395], ["Si", 0.6667, 0.6667, 0.4395], ["Si", 0.8333, 0.0, 0.4395], ["Si", 0.6667, 0.1667, 0.4395], ["Si", 0.8333, 0.5, 0.4395], ["Si", 0.0, 0.8333, 0.4395], ["Si", 0.0, 0.3333, 0.4395], ["C", 1.0, 0.5, 0.4257], ["C", 0.1667, 0.8333, 0.4257], ["C", 0.0, 0.0, 0.4257], ["C", 0.1667, 0.3333, 0.4257], ["C", 0.3333, 0.6667, 0.4257], ["C", 0.3333, 0.1667, 0.4257], ["C", 0.5, 0.5, 0.4257], ["C", 0.6667, 0.8333, 0.4257], ["C", 0.5, 1.0, 0.4257], ["C", 0.6667, 0.3333, 0.4257], ["C", 0.8333, 0.6667, 0.4257], ["C", 0.8333, 0.1667, 0.4257], ["Si", 1.0, 0.5, 0.3838], ["Si", 0.1667, 0.8333, 0.3838], ["Si", 0.0, 0.0, 0.3838], ["Si", 0.1667, 0.3333, 0.3838], ["Si", 0.3333, 0.6667, 0.3838], ["Si", 0.3333, 0.1667, 0.3838], ["Si", 0.5, 0.5, 0.3838], ["Si", 0.6667, 0.8333, 0.3838], ["Si", 0.5, 1.0, 0.3838], ["Si", 0.6667, 0.3333, 0.3838], ["Si", 0.8333, 0.6667, 0.3838], ["Si", 0.8333, 0.1667, 0.3838], ["C", 0.1667, 0.6667, 0.3698], ["C", 0.3333, 0.0, 0.3698], ["C", 0.1667, 0.1667, 0.3698], ["C", 0.3333, 0.5, 0.3698], ["C", 0.5, 0.8333, 0.3698], ["C", 0.5, 0.3333, 0.3698], ["C", 0.6667, 0.6667, 0.3698], ["C", 0.8333, 0.0, 0.3698], ["C", 0.6667, 0.1667, 0.3698], ["C", 0.8333, 0.5, 0.3698], ["C", 0.0, 0.8333, 0.3698], ["C", 0.0, 0.3333, 0.3698], ["H", 0.1667, 0.6667, 0.3461], ["H", 0.3333, 0.0, 0.3461], ["H", 0.1667, 0.1667, 0.3461], ["H", 0.3333, 0.5, 0.3461], ["H", 0.5, 0.8333, 0.3461], ["H", 0.5, 0.3333, 0.3461], ["H", 0.6667, 0.6667, 0.3461], ["H", 0.8333, 0.0, 0.3461], ["H", 0.6667, 0.1667, 0.3461], ["H", 0.8333, 0.5, 0.3461], ["H", 0.0, 0.8333, 0.3461], ["H", 0.0, 0.3333, 0.3461], ["Si", 0.9966, 0.4998, 0.999], ["Si", 0.1764, 0.8351, 0.0002], ["Si", 0.0054, 0.9989, 0.9988], ["Si", 0.1631, 0.3311, 0.9993], ["Si", 0.3297, 0.6619, 0.998], ["Si", 0.3342, 0.1747, 0.9988], ["Si", 0.5048, 0.5033, 0.9982], ["Si", 0.6668, 0.8323, 0.9994], ["Si", 0.5008, 0.0007, 0.0092], ["Si", 0.6641, 0.3351, 0.9998], ["Si", 0.8386, 0.6697, 0.9996], ["Si", 0.8302, 0.1665, 0.9991], ["C", 0.1675, 0.6649, 0.0136], ["C", 0.3363, 0.0066, 0.0144], ["C", 0.1664, 0.1668, 0.0135], ["C", 0.3344, 0.4992, 0.0125], ["C", 0.4978, 0.8306, 0.0132], ["C", 0.4998, 0.3363, 0.0138], ["C", 0.6697, 0.6689, 0.0135], ["C", 0.8353, 0.9999, 0.0125], ["C", 0.6671, 0.169, 0.0146], ["C", 0.832, 0.5001, 0.0138], ["C", 0.0064, 0.8347, 0.0134], ["C", 0.9973, 0.3329, 0.0133], ["Si", 0.1661, 0.6652, 0.0553], ["Si", 0.3332, 0.0017, 0.0567], ["Si", 0.1666, 0.167, 0.0553], ["Si", 0.3331, 0.4994, 0.0548], ["Si", 0.4991, 0.8315, 0.0564], ["Si", 0.4996, 0.3346, 0.0553], ["Si", 0.6676, 0.6668, 0.0552], ["Si", 0.8347, 0.9999, 0.055], ["Si", 0.6675, 0.1681, 0.0568], ["Si", 0.8329, 0.5003, 0.0554], ["Si", 0.0008, 0.8331, 0.0553], ["Si", 0.9996, 0.3331, 0.0551], ["C", 0.1667, 0.5, 0.0696], ["C", 0.3333, 0.8333, 0.0696], ["C", 0.1667, 1.0, 0.0696], ["C", 0.3333, 0.3333, 0.0696], ["C", 0.5, 0.6667, 0.0696], ["C", 0.5, 0.1667, 0.0696], ["C", 0.6667, 0.5, 0.0696], ["C", 0.8333, 0.8333, 0.0696], ["C", 0.6667, 1.0, 0.0696], ["C", 0.8333, 0.3333, 0.0696], ["C", 0.0, 0.6667, 0.0696], ["C", 0.0, 0.1667, 0.0696], ["Si", 0.1667, 0.5, 0.1115], ["Si", 0.3333, 0.8333, 0.1115], ["Si", 0.1667, 1.0, 0.1115], ["Si", 0.3333, 0.3333, 0.1115], ["Si", 0.5, 0.6667, 0.1115], ["Si", 0.5, 0.1667, 0.1115], ["Si", 0.6667, 0.5, 0.1115], ["Si", 0.8333, 0.8333, 0.1115], ["Si", 0.6667, 1.0, 0.1115], ["Si", 0.8333, 0.3333, 0.1115], ["Si", 0.0, 0.6667, 0.1115], ["Si", 0.0, 0.1667, 0.1115], ["C", 0.1667, 0.6667, 0.1255], ["C", 0.3333, 0.0, 0.1255], ["C", 0.1667, 0.1667, 0.1255], ["C", 0.3333, 0.5, 0.1255], ["C", 0.5, 0.8333, 0.1255], ["C", 0.5, 0.3333, 0.1255], ["C", 0.6667, 0.6667, 0.1255], ["C", 0.8333, 0.0, 0.1255], ["C", 0.6667, 0.1667, 0.1255], ["C", 0.8333, 0.5, 0.1255], ["C", 0.0, 0.8333, 0.1255], ["C", 0.0, 0.3333, 0.1255], ["Si", 0.1667, 0.6667, 0.1673], ["Si", 0.3333, 0.0, 0.1673], ["Si", 0.1667, 0.1667, 0.1673], ["Si", 0.3333, 0.5, 0.1673], ["Si", 0.5, 0.8333, 0.1673], ["Si", 0.5, 0.3333, 0.1673], ["Si", 0.6667, 0.6667, 0.1673], ["Si", 0.8333, 0.0, 0.1673], ["Si", 0.6667, 0.1667, 0.1673], ["Si", 0.8333, 0.5, 0.1673], ["Si", 0.0, 0.8333, 0.1673], ["Si", 0.0, 0.3333, 0.1673], ["C", 1.0, 0.5, 0.1811], ["C", 0.1667, 0.8333, 0.1811], ["C", 0.0, 0.0, 0.1811], ["C", 0.1667, 0.3333, 0.1811], ["C", 0.3333, 0.6667, 0.1811], ["C", 0.3333, 0.1667, 0.1811], ["C", 0.5, 0.5, 0.1811], ["C", 0.6667, 0.8333, 0.1811], ["C", 0.5, 1.0, 0.1811], ["C", 0.6667, 0.3333, 0.1811], ["C", 0.8333, 0.6667, 0.1811], ["C", 0.8333, 0.1667, 0.1811], ["Si", 1.0, 0.5, 0.223], ["Si", 0.1667, 0.8333, 0.223], ["Si", 0.0, 0.0, 0.223], ["Si", 0.1667, 0.3333, 0.223], ["Si", 0.3333, 0.6667, 0.223], ["Si", 0.3333, 0.1667, 0.223], ["Si", 0.5, 0.5, 0.223], ["Si", 0.6667, 0.8333, 0.223], ["Si", 0.5, 1.0, 0.223], ["Si", 0.6667, 0.3333, 0.223], ["Si", 0.8333, 0.6667, 0.223], ["Si", 0.8333, 0.1667, 0.223], ["C", 0.1667, 0.6667, 0.237], ["C", 0.3333, 0.0, 0.237], ["C", 0.1667, 0.1667, 0.237], ["C", 0.3333, 0.5, 0.237], ["C", 0.5, 0.8333, 0.237], ["C", 0.5, 0.3333, 0.237], ["C", 0.6667, 0.6667, 0.237], ["C", 0.8333, 0.0, 0.237], ["C", 0.6667, 0.1667, 0.237], ["C", 0.8333, 0.5, 0.237], ["C", 0.0, 0.8333, 0.237], ["C", 0.0, 0.3333, 0.237], ["H", 0.1667, 0.6667, 0.2607], ["H", 0.3333, 0.0, 0.2607], ["H", 0.1667, 0.1667, 0.2607], ["H", 0.3333, 0.5, 0.2607], ["H", 0.5, 0.8333, 0.2607], ["H", 0.5, 0.3333, 0.2607], ["H", 0.6667, 0.6667, 0.2607], ["H", 0.8333, 0.0, 0.2607], ["H", 0.6667, 0.1667, 0.2607], ["H", 0.8333, 0.5, 0.2607], ["H", 0.0, 0.8333, 0.2607], ["H", 0.0, 0.3333, 0.2607], ["O", 0.7348, 0.1166, 0.7078], ["O", 0.1307, 0.6657, 0.9076], ["O", 0.3123, 0.8162, 0.7594], ["Tm", 0.7189, 0.007, 0.6659], ["O", 0.1773, 0.0011, 0.908], ["O", 0.8414, 0.675, 0.6444], ["O", 0.3287, 0.5268, 0.7675], ["O", 0.2158, 0.854, 0.9654], ["O", 0.4942, 0.4933, 0.6431], ["O", 0.0669, 0.2221, 0.8127], ["Tm", 0.9116, 0.5133, 0.8869], ["Tm", 0.324, 0.1286, 0.7288], ["O", 0.0109, 0.582, 0.7652], ["O", 0.791, 0.4314, 0.7059], ["Tm", 0.1417, 0.7948, 0.7901], ["O", 0.9182, 0.7665, 0.7922], ["Ba", 0.4554, 0.7494, 0.8033], ["Tm", 0.3365, 0.3126, 0.6701], ["O", 0.5262, 0.0043, 0.6439], ["O", 0.2084, 0.0208, 0.8078], ["O", 0.875, 0.2713, 0.7669], ["O", 0.9953, 0.1693, 0.9105], ["Tm", 0.2381, 0.0519, 0.8634], ["O", 0.6301, 0.6652, 0.8375], ["Tm", 0.1462, 0.4683, 0.673], ["Tm", 0.2853, 0.3617, 0.8021], ["O", 0.3562, 0.2761, 0.7652], ["O", 0.9421, 0.9671, 0.8509], ["O", 0.8212, 0.5206, 0.8467], ["Tm", 0.695, 0.5035, 0.9349], ["O", 0.9966, 0.504, 0.9632], ["O", 0.5544, 0.1628, 0.7549], ["Tm", 0.7227, 0.5681, 0.81], ["O", 0.7951, 0.1902, 0.8441], ["O", 0.3314, 0.1795, 0.9627], ["Tm", 0.5307, 0.9606, 0.7348], ["O", 0.5181, 0.8402, 0.6941], ["O", 0.6535, 0.9451, 0.7716], ["Tm", 0.4773, 0.4861, 0.7368], ["O", 0.3056, 0.4515, 0.9127], ["Ba", 0.5866, 0.9641, 0.8702], ["O", 0.6966, 0.338, 0.8019], ["Tm", 0.341, 0.8422, 0.6716], ["O", 0.7055, 0.3518, 0.9], ["Tm", 0.0587, 0.8065, 0.9332], ["Tm", 0.7761, 0.7598, 0.8749], ["Tm", 0.9281, 0.1719, 0.7337], ["O", 0.47, 0.3466, 0.8291], ["O", 0.2927, 0.5092, 0.8355], ["Tm", 0.6205, 0.2419, 0.6854], ["O", 0.4501, 0.1111, 0.8771], ["O", 0.7118, 0.8714, 0.9048], ["Ba", 0.4771, 0.0956, 0.9345], ["O", 0.5255, 0.5162, 0.962], ["O", 0.8365, 0.1901, 0.6421], ["Tm", 0.4205, 0.4752, 0.8689], ["O", 0.9773, 0.797, 0.7044], ["O", 0.1621, 0.8307, 0.6443], ["O", 0.4791, 0.3176, 0.7065], ["O", 0.0658, 0.3771, 0.7162], ["Tm", 0.1473, 0.4919, 0.935], ["Tm", 0.4529, 0.1835, 0.7951], ["Tm", 0.2023, 0.2149, 0.9266], ["O", 0.878, 0.68, 0.9044], ["Tm", 0.1824, 0.5845, 0.7392], ["O", 0.9511, 0.9975, 0.7548], ["O", 0.6487, 0.6829, 0.7161], ["O", 0.4349, 0.7045, 0.884], ["O", 0.6542, 0.3314, 0.6442], ["Tm", 0.2301, 0.6321, 0.8675], ["O", 0.1763, 0.3322, 0.6427], ["Ba", 0.9999, 0.4371, 0.8139], ["Tm", 0.7142, 0.1307, 0.7977], ["O", 0.3502, 0.4951, 0.6973], ["O", 0.4089, 0.0266, 0.7015], ["Tm", 0.9936, 0.9951, 0.8028], ["O", 0.6612, 0.8197, 0.6413], ["Tm", 0.0083, 0.2005, 0.8639], ["O", 0.1634, 0.6594, 0.6959], ["O", 0.8006, 0.1528, 0.9638], ["Tm", 0.8423, 0.7688, 0.7415], ["Tm", 0.7766, 0.399, 0.7524], ["O", 0.0036, 0.5034, 0.6441], ["O", 0.6527, 0.3263, 0.9641], ["Tm", 0.9321, 0.6063, 0.6775], ["Tm", 0.5066, 0.6685, 0.929], ["O", 0.0109, 0.9937, 0.962], ["O", 0.8518, 0.6756, 0.9634], ["O", 0.5117, 0.0505, 0.8201], ["O", 0.1932, 0.7254, 0.8289], ["O", 0.3314, 0.6527, 0.9614], ["O", 0.3033, 0.1358, 0.6432], ["O", 0.1775, 0.1376, 0.6996], ["O", 0.0456, 0.4226, 0.874], ["Tm", 0.5392, 0.6646, 0.6751], ["Tm", 0.6349, 0.2838, 0.8531], ["O", 0.1516, 0.3243, 0.9634], ["O", 0.9668, 0.0057, 0.6428], ["O", 0.6531, 0.8295, 0.9634], ["O", 0.3343, 0.6612, 0.6446], ["Tm", 0.8419, 0.0104, 0.9397], ["Tm", 0.0901, 0.9594, 0.6699], ["O", 0.236, 0.2413, 0.8723], ["O", 0.5959, 0.5674, 0.9004], ["O", 0.68, 0.54, 0.7623]]}, "definitions": "The barrier for holes is the channel's valence edge less the insulator's, and that for electrons is the insulator's conduction edge less the channel's. By our own rule, the glass's valence edge passes over one filled level for every 20 anions, which in oxides usually puts it 0.2 to 0.7 eV under the highest, and with nitrogen can put it further. Its conduction edge passes over up to as many empty levels that are spread over fewer than ten atoms.", "run_times": ["r²SCAN and HSE06 on the channel's crystal in our DFT code (8 atoms): 8 s on 16 vCPUs (Intel Xeon).", "melt, quench and vibrations of the glass with PET-MAD, 6 runs (98 atoms): 1,372 to 1,481 s each on 4 vCPUs (AMD EPYC).", "r²SCAN relaxation of the glass in our DFT code, 6 runs (98 atoms): 196 to 450 s each on 16 vCPUs (AMD EPYC).", "levels of the glass in our DFT code, once with HSE06 and twice with dielectric-dependent PBE0, 6 runs (98 atoms): 214 to 361 s each on 16 vCPUs (AMD EPYC).", "melt and quench of the insulator on the channel with PET-MAD, 10 runs (273 atoms): 644 to 1,509 s each on 16 vCPUs (AMD EPYC, Intel Xeon).", "r²SCAN relaxation of the stack in our DFT code, 10 runs (369 atoms): 241 to 536 s each on 16 vCPUs (AMD EPYC)."]}